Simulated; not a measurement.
{"material": "amorphous Si₀.₈Al₀.₂O₁.₃₈N₀.₃₅ on 4H-SiC", "family": "amorphous insulators on GaN and silicon carbide", "design": {"channel": "4H-SiC", "host": "Si", "guest": "Al", "share": 0.2, "nitrogen": 0.2}, "what": "one periodic stack of amorphous Si₀.₈Al₀.₂O₁.₃₈N₀.₃₅ and 4H-SiC(0001), with two interfaces", "formula": "Al8C120H24N16O64Si152", "method": "Quenched from the melt with the learned potential PET-MAD, and partly relaxed in r²SCAN with the channel's inner planes held. The barriers use this stack's line-up, HSE06 edges for the channel, and dielectric-dependent PBE0 edges for the vibrating glass. The channel is two mirrored halves, whose backs are capped with hydrogen and face each other across a gap.", "check_against_measurements": {"summary": "Barriers for holes were compared with 18 photoemission values from three groups, mostly of simple oxides on GaN. A change of insulator within one group's values was 0.63 eV off, against 1.03 eV for predicting no change, but among the metal oxides alone it was hardly better than predicting no change. Barriers for electrons failed the same check (1.6 eV off, no better than no change), and oxynitrides, the interface's own dipole and the other properties are unchecked.", "properties": {"barrier for holes": {"bar": "missed, with an error in a change of 0.63 eV, where 0.5 was allowed and predicting no change gives 1.03", "least_change_taken_as_resolved": "0.65 eV"}}, "failed": {"barrier for electrons": "an error in a change of 1.63 eV, against a bar of 0.50 and 1.60 for predicting no change"}}, "known_limit": "Against 12 measured cases on GaN and SiC, ten of this method's conduction edges were within about 0.8 eV, as often high as low. MgO's was about 3 eV too low, and that of an oxide of Al and Ti 1.5 eV too high. So a change in the barrier for electrons between insulators was no better than predicting none.", "caveats": ["By our own rule, a cell is partly crystallised if its cations' strongest Bragg peak is over half a perfect crystal's. Glassy ones have 0.15 to 0.4 of it, and some lie between.", "The hybrid's gaps of these glasses can miss those of real films by about 2 eV either way. Silica's is 9.9 eV against a measured 8.9 (Afanas'ev and Stesmans, 2000), and MgO's barriers on GaN are 2.3 eV for holes and 0.1 for electrons, against a measured 1.2 and 2.8 (Supardan and colleagues, 2019)."], "against_photoemission": "This very pair wasn't compared. In the check's SiO₂ on 4H-SiC, the insulator's conduction edge over the channel's valence edge is 0.13 eV above one group's measured value, and the barrier for holes is 0.88 eV above one group's measured value. Nitrogen moves the valence edge, and this design may miss by another amount.", "quench_ps": 13.8, "partly_crystallised": false, "strongest_bragg_peak_of_the_cations": 0.247, "barriers_ev": {"electrons": 2.605, "holes": 1.739}, "r2scan_gap_at_one_k_point_ev": 1.324, "largest_force_left_ev_angstrom": 0.049, "structure_from_learned_potential": {"lattice_angstrom": [[9.228, 5.328, 0.0], [-9.228, 5.328, 0.0], [0.0, 0.0, 46.183]], "sites_fractional": [["Si", 0.9979, 0.5032, 0.5923], ["Si", 0.163, 0.8386, 0.5924], ["Si", 0.0019, 0.0064, 0.5912], ["Si", 0.1657, 0.3349, 0.5935], ["Si", 0.3196, 0.6687, 0.596], ["Si", 0.3383, 0.1713, 0.5931], ["Si", 0.4965, 0.514, 0.5938], ["Si", 0.667, 0.843, 0.5939], ["Si", 0.5019, 0.0044, 0.5956], ["Si", 0.6664, 0.3381, 0.5921], ["Si", 0.8362, 0.6776, 0.5932], ["Si", 0.8335, 0.1722, 0.5935], ["C", 0.1616, 0.6711, 0.5794], ["C", 0.3354, 0.0029, 0.5804], ["C", 0.1712, 0.1714, 0.5796], ["C", 0.3279, 0.506, 0.5803], ["C", 0.4942, 0.8341, 0.582], ["C", 0.5011, 0.3435, 0.5808], ["C", 0.6676, 0.675, 0.5806], ["C", 0.8337, 0.0065, 0.5795], ["C", 0.6651, 0.1702, 0.5794], ["C", 0.831, 0.5053, 0.5802], ["C", 0.9997, 0.8389, 0.5777], ["C", 0.9993, 0.3359, 0.5795], ["Si", 0.1662, 0.6673, 0.5387], ["Si", 0.3341, 0.0002, 0.5391], ["Si", 0.1678, 0.1675, 0.5387], ["Si", 0.3321, 0.5015, 0.5392], ["Si", 0.4982, 0.8331, 0.5398], ["Si", 0.5002, 0.3354, 0.539], ["Si", 0.6669, 0.6684, 0.5392], ["Si", 0.8331, 0.0011, 0.5387], ["Si", 0.6661, 0.1668, 0.5388], ["Si", 0.8328, 0.5008, 0.5388], ["Si", 0.9999, 0.8339, 0.5379], ["Si", 0.9998, 0.3333, 0.5388], ["C", 0.1667, 0.5, 0.5253], ["C", 0.3333, 0.8333, 0.5253], ["C", 0.1667, 1.0, 0.5253], ["C", 0.3333, 0.3333, 0.5253], ["C", 0.5, 0.6667, 0.5253], ["C", 0.5, 0.1667, 0.5253], ["C", 0.6667, 0.5, 0.5253], ["C", 0.8333, 0.8333, 0.5253], ["C", 0.6667, 1.0, 0.5253], ["C", 0.8333, 0.3333, 0.5253], ["C", 0.0, 0.6667, 0.5253], ["C", 0.0, 0.1667, 0.5253], ["Si", 0.1667, 0.5, 0.4843], ["Si", 0.3333, 0.8333, 0.4843], ["Si", 0.1667, 1.0, 0.4843], ["Si", 0.3333, 0.3333, 0.4843], ["Si", 0.5, 0.6667, 0.4843], ["Si", 0.5, 0.1667, 0.4843], ["Si", 0.6667, 0.5, 0.4843], ["Si", 0.8333, 0.8333, 0.4843], ["Si", 0.6667, 1.0, 0.4843], ["Si", 0.8333, 0.3333, 0.4843], ["Si", 0.0, 0.6667, 0.4843], ["Si", 0.0, 0.1667, 0.4843], ["C", 0.1667, 0.6667, 0.4707], ["C", 0.3333, 0.0, 0.4707], ["C", 0.1667, 0.1667, 0.4707], ["C", 0.3333, 0.5, 0.4707], ["C", 0.5, 0.8333, 0.4707], ["C", 0.5, 0.3333, 0.4707], ["C", 0.6667, 0.6667, 0.4707], ["C", 0.8333, 0.0, 0.4707], ["C", 0.6667, 0.1667, 0.4707], ["C", 0.8333, 0.5, 0.4707], ["C", 0.0, 0.8333, 0.4707], ["C", 0.0, 0.3333, 0.4707], ["Si", 0.1667, 0.6667, 0.4298], ["Si", 0.3333, 0.0, 0.4298], ["Si", 0.1667, 0.1667, 0.4298], ["Si", 0.3333, 0.5, 0.4298], ["Si", 0.5, 0.8333, 0.4298], ["Si", 0.5, 0.3333, 0.4298], ["Si", 0.6667, 0.6667, 0.4298], ["Si", 0.8333, 0.0, 0.4298], ["Si", 0.6667, 0.1667, 0.4298], ["Si", 0.8333, 0.5, 0.4298], ["Si", 0.0, 0.8333, 0.4298], ["Si", 0.0, 0.3333, 0.4298], ["C", 1.0, 0.5, 0.4163], ["C", 0.1667, 0.8333, 0.4163], ["C", 0.0, 0.0, 0.4163], ["C", 0.1667, 0.3333, 0.4163], ["C", 0.3333, 0.6667, 0.4163], ["C", 0.3333, 0.1667, 0.4163], ["C", 0.5, 0.5, 0.4163], ["C", 0.6667, 0.8333, 0.4163], ["C", 0.5, 1.0, 0.4163], ["C", 0.6667, 0.3333, 0.4163], ["C", 0.8333, 0.6667, 0.4163], ["C", 0.8333, 0.1667, 0.4163], ["Si", 1.0, 0.5, 0.3753], ["Si", 0.1667, 0.8333, 0.3753], ["Si", 0.0, 0.0, 0.3753], ["Si", 0.1667, 0.3333, 0.3753], ["Si", 0.3333, 0.6667, 0.3753], ["Si", 0.3333, 0.1667, 0.3753], ["Si", 0.5, 0.5, 0.3753], ["Si", 0.6667, 0.8333, 0.3753], ["Si", 0.5, 1.0, 0.3753], ["Si", 0.6667, 0.3333, 0.3753], ["Si", 0.8333, 0.6667, 0.3753], ["Si", 0.8333, 0.1667, 0.3753], ["C", 0.1667, 0.6667, 0.3616], ["C", 0.3333, 0.0, 0.3616], ["C", 0.1667, 0.1667, 0.3616], ["C", 0.3333, 0.5, 0.3616], ["C", 0.5, 0.8333, 0.3616], ["C", 0.5, 0.3333, 0.3616], ["C", 0.6667, 0.6667, 0.3616], ["C", 0.8333, 0.0, 0.3616], ["C", 0.6667, 0.1667, 0.3616], ["C", 0.8333, 0.5, 0.3616], ["C", 0.0, 0.8333, 0.3616], ["C", 0.0, 0.3333, 0.3616], ["H", 0.1667, 0.6667, 0.3385], ["H", 0.3333, 0.0, 0.3385], ["H", 0.1667, 0.1667, 0.3385], ["H", 0.3333, 0.5, 0.3385], ["H", 0.5, 0.8333, 0.3385], ["H", 0.5, 0.3333, 0.3385], ["H", 0.6667, 0.6667, 0.3385], ["H", 0.8333, 0.0, 0.3385], ["H", 0.6667, 0.1667, 0.3385], ["H", 0.8333, 0.5, 0.3385], ["H", 0.0, 0.8333, 0.3385], ["H", 0.0, 0.3333, 0.3385], ["Si", 0.0098, 0.5049, 0.9992], ["Si", 0.171, 0.8367, 0.0078], ["Si", 0.0056, 0.0057, 0.0005], ["Si", 0.1714, 0.3303, 0.9991], ["Si", 0.3376, 0.6724, 0.9983], ["Si", 0.3371, 0.1723, 0.0013], ["Si", 0.507, 0.5065, 0.9972], ["Si", 0.6703, 0.837, 0.9992], ["Si", 0.5087, 0.0058, 0.9995], ["Si", 0.6726, 0.3398, 0.001], ["Si", 0.8383, 0.6648, 0.0025], ["Si", 0.8368, 0.1771, 0.9971], ["C", 0.1715, 0.67, 0.014], ["C", 0.339, 0.0039, 0.0131], ["C", 0.1703, 0.1681, 0.0154], ["C", 0.3371, 0.5028, 0.0115], ["C", 0.5027, 0.8365, 0.0133], ["C", 0.5039, 0.339, 0.0131], ["C", 0.6718, 0.6696, 0.0132], ["C", 0.8374, 0.0067, 0.0117], ["C", 0.6706, 0.1708, 0.0137], ["C", 0.8425, 0.5017, 0.0148], ["C", 0.0035, 0.8371, 0.0142], ["C", 0.0066, 0.337, 0.0123], ["Si", 0.1673, 0.6662, 0.0554], ["Si", 0.3352, 0.0012, 0.0553], ["Si", 0.167, 0.1677, 0.0552], ["Si", 0.3345, 0.5004, 0.0535], ["Si", 0.5007, 0.8338, 0.0541], ["Si", 0.5005, 0.3353, 0.0542], ["Si", 0.6664, 0.6665, 0.0542], ["Si", 0.8338, 0.002, 0.0536], ["Si", 0.6679, 0.167, 0.0543], ["Si", 0.8349, 0.4994, 0.055], ["Si", 1.0, 0.8342, 0.0557], ["Si", 0.0007, 0.3334, 0.0538], ["C", 0.1667, 0.5, 0.068], ["C", 0.3333, 0.8333, 0.068], ["C", 0.1667, 1.0, 0.068], ["C", 0.3333, 0.3333, 0.068], ["C", 0.5, 0.6667, 0.068], ["C", 0.5, 0.1667, 0.068], ["C", 0.6667, 0.5, 0.068], ["C", 0.8333, 0.8333, 0.068], ["C", 0.6667, 1.0, 0.068], ["C", 0.8333, 0.3333, 0.068], ["C", 0.0, 0.6667, 0.068], ["C", 0.0, 0.1667, 0.068], ["Si", 0.1667, 0.5, 0.109], ["Si", 0.3333, 0.8333, 0.109], ["Si", 0.1667, 1.0, 0.109], ["Si", 0.3333, 0.3333, 0.109], ["Si", 0.5, 0.6667, 0.109], ["Si", 0.5, 0.1667, 0.109], ["Si", 0.6667, 0.5, 0.109], ["Si", 0.8333, 0.8333, 0.109], ["Si", 0.6667, 1.0, 0.109], ["Si", 0.8333, 0.3333, 0.109], ["Si", 0.0, 0.6667, 0.109], ["Si", 0.0, 0.1667, 0.109], ["C", 0.1667, 0.6667, 0.1227], ["C", 0.3333, 0.0, 0.1227], ["C", 0.1667, 0.1667, 0.1227], ["C", 0.3333, 0.5, 0.1227], ["C", 0.5, 0.8333, 0.1227], ["C", 0.5, 0.3333, 0.1227], ["C", 0.6667, 0.6667, 0.1227], ["C", 0.8333, 0.0, 0.1227], ["C", 0.6667, 0.1667, 0.1227], ["C", 0.8333, 0.5, 0.1227], ["C", 0.0, 0.8333, 0.1227], ["C", 0.0, 0.3333, 0.1227], ["Si", 0.1667, 0.6667, 0.1636], ["Si", 0.3333, 0.0, 0.1636], ["Si", 0.1667, 0.1667, 0.1636], ["Si", 0.3333, 0.5, 0.1636], ["Si", 0.5, 0.8333, 0.1636], ["Si", 0.5, 0.3333, 0.1636], ["Si", 0.6667, 0.6667, 0.1636], ["Si", 0.8333, 0.0, 0.1636], ["Si", 0.6667, 0.1667, 0.1636], ["Si", 0.8333, 0.5, 0.1636], ["Si", 0.0, 0.8333, 0.1636], ["Si", 0.0, 0.3333, 0.1636], ["C", 1.0, 0.5, 0.1771], ["C", 0.1667, 0.8333, 0.1771], ["C", 0.0, 0.0, 0.1771], ["C", 0.1667, 0.3333, 0.1771], ["C", 0.3333, 0.6667, 0.1771], ["C", 0.3333, 0.1667, 0.1771], ["C", 0.5, 0.5, 0.1771], ["C", 0.6667, 0.8333, 0.1771], ["C", 0.5, 1.0, 0.1771], ["C", 0.6667, 0.3333, 0.1771], ["C", 0.8333, 0.6667, 0.1771], ["C", 0.8333, 0.1667, 0.1771], ["Si", 1.0, 0.5, 0.2181], ["Si", 0.1667, 0.8333, 0.2181], ["Si", 0.0, 0.0, 0.2181], ["Si", 0.1667, 0.3333, 0.2181], ["Si", 0.3333, 0.6667, 0.2181], ["Si", 0.3333, 0.1667, 0.2181], ["Si", 0.5, 0.5, 0.2181], ["Si", 0.6667, 0.8333, 0.2181], ["Si", 0.5, 1.0, 0.2181], ["Si", 0.6667, 0.3333, 0.2181], ["Si", 0.8333, 0.6667, 0.2181], ["Si", 0.8333, 0.1667, 0.2181], ["C", 0.1667, 0.6667, 0.2317], ["C", 0.3333, 0.0, 0.2317], ["C", 0.1667, 0.1667, 0.2317], ["C", 0.3333, 0.5, 0.2317], ["C", 0.5, 0.8333, 0.2317], ["C", 0.5, 0.3333, 0.2317], ["C", 0.6667, 0.6667, 0.2317], ["C", 0.8333, 0.0, 0.2317], ["C", 0.6667, 0.1667, 0.2317], ["C", 0.8333, 0.5, 0.2317], ["C", 0.0, 0.8333, 0.2317], ["C", 0.0, 0.3333, 0.2317], ["H", 0.1667, 0.6667, 0.2549], ["H", 0.3333, 0.0, 0.2549], ["H", 0.1667, 0.1667, 0.2549], ["H", 0.3333, 0.5, 0.2549], ["H", 0.5, 0.8333, 0.2549], ["H", 0.5, 0.3333, 0.2549], ["H", 0.6667, 0.6667, 0.2549], ["H", 0.8333, 0.0, 0.2549], ["H", 0.6667, 0.1667, 0.2549], ["H", 0.8333, 0.5, 0.2549], ["H", 0.0, 0.8333, 0.2549], ["H", 0.0, 0.3333, 0.2549], ["N", 0.0085, 0.8737, 0.6767], ["O", 0.8404, 0.3512, 0.6773], ["O", 0.1825, 0.9148, 0.8809], ["O", 0.5334, 0.4155, 0.7201], ["O", 0.6999, 0.7322, 0.7152], ["O", 0.8766, 0.5497, 0.8202], ["O", 0.2239, 0.3158, 0.8736], ["O", 0.8335, 0.207, 0.9625], ["O", 0.0074, 0.7836, 0.9235], ["Si", 0.5564, 0.5503, 0.9264], ["Al", 0.1592, 0.4323, 0.8825], ["O", 0.0088, 0.9988, 0.6264], ["Si", 0.8783, 0.4648, 0.8846], ["O", 0.2533, 0.5705, 0.8579], ["N", 0.3447, 0.3811, 0.6741], ["Al", 0.9079, 0.6942, 0.8411], ["O", 0.3205, 0.165, 0.9662], ["Si", 0.5705, 0.5631, 0.8231], ["Si", 0.4797, 0.5438, 0.6627], ["O", 0.5153, 0.0192, 0.9644], ["N", 0.7122, 0.9888, 0.6827], ["O", 0.4657, 0.9106, 0.7794], ["Al", 0.8414, 0.8552, 0.7408], ["Si", 0.6016, 0.9416, 0.7579], ["Si", 0.8233, 0.2603, 0.758], ["O", 0.9038, 0.2063, 0.782], ["N", 0.9848, 0.4897, 0.6292], ["O", 0.6366, 0.514, 0.796], ["O", 0.1835, 0.1193, 0.9176], ["Si", 0.0749, 0.9926, 0.7065], ["O", 0.4693, 0.6339, 0.8175], ["Si", 0.3769, 0.6917, 0.8384], ["N", 0.4034, 0.194, 0.8766], ["O", 0.1589, 0.4726, 0.6713], ["Si", 0.33, 0.2813, 0.8556], ["O", 0.7274, 0.6932, 0.8394], ["O", 0.1705, 0.2951, 0.9641], ["N", 0.0649, 0.6367, 0.6818], ["Si", 0.3044, 0.8592, 0.7929], ["N", 0.6304, 0.2075, 0.9155], ["O", 0.2362, 0.1212, 0.7088], ["O", 0.1644, 0.3209, 0.628], ["Si", 0.5037, 0.169, 0.6458], ["O", 0.537, 0.8441, 0.7284], ["O", 0.7304, 0.6386, 0.92], ["Si", 0.9792, 0.7205, 0.695], ["O", 0.5169, 0.5202, 0.9619], ["O", 0.4881, 0.5497, 0.6276], ["N", 0.503, 0.658, 0.912], ["Si", 0.1311, 0.586, 0.6533], ["O", 0.7851, 0.3782, 0.7736], ["Al", 0.5035, 0.7669, 0.9421], ["O", 0.0321, 0.0384, 0.7891], ["O", 0.8878, 0.6654, 0.7706], ["Si", 0.0052, 0.8578, 0.6406], ["O", 0.0307, 0.0139, 0.9654], ["Si", 0.668, 0.5518, 0.7053], ["Si", 0.0364, 0.7113, 0.7514], ["Si", 0.8794, 0.0462, 0.7902], ["O", 0.4992, 0.8206, 0.8574], ["O", 0.0298, 0.5731, 0.7362], ["O", 0.8622, 0.6611, 0.9684], ["O", 0.0406, 0.1967, 0.6784], ["Si", 0.8393, 0.3396, 0.6433], ["O", 0.04, 0.523, 0.9638], ["Si", 0.1012, 0.766, 0.8983], ["O", 0.4776, 0.4231, 0.8434], ["O", 0.1428, 0.8432, 0.6278], ["N", 0.7507, 0.9182, 0.7671], ["O", 0.1823, 0.6942, 0.9143], ["Si", 0.6824, 0.0131, 0.6469], ["O", 0.4952, 0.2027, 0.6785], ["Si", 0.1812, 0.5823, 0.9399], ["O", 0.6737, 0.8764, 0.6287], ["Si", 0.8644, 0.6425, 0.9347], ["O", 0.1679, 0.4546, 0.9203], ["O", 0.6869, 0.3615, 0.9667], ["O", 0.3737, 0.1735, 0.628], ["O", 0.2913, 0.7511, 0.8184], ["O", 0.6551, 0.8325, 0.9647], ["Al", 0.8911, 0.1493, 0.7011], ["O", 0.9714, 0.6451, 0.8745], ["Al", 0.5893, 0.8191, 0.8881], ["O", 0.9693, 0.3899, 0.8786], ["Al", 0.7748, 0.3092, 0.9424], ["N", 0.329, 0.6823, 0.9617], ["O", 0.633, 0.5574, 0.6714], ["Si", 0.828, 0.8868, 0.8454], ["N", 0.9034, 0.3048, 0.7247], ["Si", 0.5157, 0.0426, 0.9292], ["O", 0.6716, 0.3226, 0.63], ["O", 0.3531, 0.0075, 0.9223], ["Al", 0.3992, 0.2757, 0.6974], ["Si", 0.28, 0.0655, 0.8991], ["O", 0.493, 0.6925, 0.6778], ["O", 0.8608, 0.7104, 0.6283], ["Si", 0.6075, 0.8199, 0.6991], ["Si", 0.5668, 0.2989, 0.8946], ["O", 0.7725, 0.8949, 0.877], ["O", 0.2317, 0.1721, 0.8298], ["N", 0.821, 0.1768, 0.6315], ["N", 0.5263, 0.0264, 0.6343], ["N", 0.0173, 0.8324, 0.7285], ["Si", 0.7905, 0.5153, 0.7899], ["O", 0.8152, 0.9971, 0.8232], ["O", 0.5487, 0.9175, 0.9172], ["N", 0.9888, 0.889, 0.8377], ["O", 0.8686, 0.491, 0.9215], ["N", 0.829, 0.5638, 0.707], ["Si", 0.9317, 0.467, 0.7071], ["Si", 0.1751, 0.3334, 0.6635], ["O", 0.2761, 0.6656, 0.6309], ["O", 0.7123, 0.4035, 0.8743], ["O", 0.1886, 0.7808, 0.7675], ["O", 0.6684, 0.113, 0.7519], ["Si", 0.1269, 0.0147, 0.8156], ["Si", 0.1749, 0.1526, 0.9512], ["O", 0.9447, 0.0222, 0.72], ["O", 0.5155, 0.3932, 0.9139], ["O", 0.244, 0.9653, 0.8053]]}, "structure_after_r2scan": {"lattice_angstrom": [[9.228, 5.328, 0.0], [-9.228, 5.328, 0.0], [0.0, 0.0, 46.183]], "sites_fractional": [["Si", 0.996, 0.4978, 0.5925], ["Si", 0.1612, 0.8343, 0.5924], ["Si", 0.9993, 0.0009, 0.5916], ["Si", 0.1635, 0.3293, 0.5935], ["Si", 0.3176, 0.6631, 0.5961], ["Si", 0.3364, 0.1664, 0.5931], ["Si", 0.494, 0.5071, 0.5937], ["Si", 0.6643, 0.8368, 0.5936], ["Si", 0.4998, 0.9991, 0.5953], ["Si", 0.6641, 0.3327, 0.5922], ["Si", 0.8339, 0.6717, 0.5931], ["Si", 0.8313, 0.1663, 0.5935], ["C", 0.1599, 0.6669, 0.5796], ["C", 0.3333, 0.9984, 0.5803], ["C", 0.1689, 0.1663, 0.5798], ["C", 0.326, 0.5009, 0.5803], ["C", 0.4922, 0.8292, 0.5817], ["C", 0.4994, 0.3387, 0.5807], ["C", 0.6652, 0.6696, 0.5807], ["C", 0.8319, 0.0014, 0.5795], ["C", 0.6636, 0.1659, 0.5793], ["C", 0.8293, 0.5005, 0.5802], ["C", 0.9976, 0.8344, 0.5778], ["C", 0.9979, 0.3314, 0.5795], ["Si", 0.1657, 0.6665, 0.5389], ["Si", 0.3337, 0.9993, 0.5391], ["Si", 0.1674, 0.1665, 0.5389], ["Si", 0.3316, 0.5006, 0.5394], ["Si", 0.4976, 0.8321, 0.5398], ["Si", 0.5001, 0.3346, 0.5391], ["Si", 0.6666, 0.6675, 0.5393], ["Si", 0.8331, 0.0005, 0.5388], ["Si", 0.6659, 0.1661, 0.5388], ["Si", 0.8325, 0.5001, 0.5389], ["Si", 0.9996, 0.8333, 0.5381], ["Si", 0.9996, 0.3325, 0.5389], ["C", 0.1667, 0.5, 0.5253], ["C", 0.3333, 0.8333, 0.5253], ["C", 0.1667, 1.0, 0.5253], ["C", 0.3333, 0.3333, 0.5253], ["C", 0.5, 0.6667, 0.5253], ["C", 0.5, 0.1667, 0.5253], ["C", 0.6667, 0.5, 0.5253], ["C", 0.8333, 0.8333, 0.5253], ["C", 0.6667, 1.0, 0.5253], ["C", 0.8333, 0.3333, 0.5253], ["C", 0.0, 0.6667, 0.5253], ["C", 0.0, 0.1667, 0.5253], ["Si", 0.1667, 0.5, 0.4843], ["Si", 0.3333, 0.8333, 0.4843], ["Si", 0.1667, 1.0, 0.4843], ["Si", 0.3333, 0.3333, 0.4843], ["Si", 0.5, 0.6667, 0.4843], ["Si", 0.5, 0.1667, 0.4843], ["Si", 0.6667, 0.5, 0.4843], ["Si", 0.8333, 0.8333, 0.4843], ["Si", 0.6667, 1.0, 0.4843], ["Si", 0.8333, 0.3333, 0.4843], ["Si", 0.0, 0.6667, 0.4843], ["Si", 0.0, 0.1667, 0.4843], ["C", 0.1667, 0.6667, 0.4707], ["C", 0.3333, 0.0, 0.4707], ["C", 0.1667, 0.1667, 0.4707], ["C", 0.3333, 0.5, 0.4707], ["C", 0.5, 0.8333, 0.4707], ["C", 0.5, 0.3333, 0.4707], ["C", 0.6667, 0.6667, 0.4707], ["C", 0.8333, 0.0, 0.4707], ["C", 0.6667, 0.1667, 0.4707], ["C", 0.8333, 0.5, 0.4707], ["C", 0.0, 0.8333, 0.4707], ["C", 0.0, 0.3333, 0.4707], ["Si", 0.1667, 0.6667, 0.4298], ["Si", 0.3333, 0.0, 0.4298], ["Si", 0.1667, 0.1667, 0.4298], ["Si", 0.3333, 0.5, 0.4298], ["Si", 0.5, 0.8333, 0.4298], ["Si", 0.5, 0.3333, 0.4298], ["Si", 0.6667, 0.6667, 0.4298], ["Si", 0.8333, 0.0, 0.4298], ["Si", 0.6667, 0.1667, 0.4298], ["Si", 0.8333, 0.5, 0.4298], ["Si", 0.0, 0.8333, 0.4298], ["Si", 0.0, 0.3333, 0.4298], ["C", 1.0, 0.5, 0.4163], ["C", 0.1667, 0.8333, 0.4163], ["C", 0.0, 0.0, 0.4163], ["C", 0.1667, 0.3333, 0.4163], ["C", 0.3333, 0.6667, 0.4163], ["C", 0.3333, 0.1667, 0.4163], ["C", 0.5, 0.5, 0.4163], ["C", 0.6667, 0.8333, 0.4163], ["C", 0.5, 1.0, 0.4163], ["C", 0.6667, 0.3333, 0.4163], ["C", 0.8333, 0.6667, 0.4163], ["C", 0.8333, 0.1667, 0.4163], ["Si", 1.0, 0.5, 0.3753], ["Si", 0.1667, 0.8333, 0.3753], ["Si", 0.0, 0.0, 0.3753], ["Si", 0.1667, 0.3333, 0.3753], ["Si", 0.3333, 0.6667, 0.3753], ["Si", 0.3333, 0.1667, 0.3753], ["Si", 0.5, 0.5, 0.3753], ["Si", 0.6667, 0.8333, 0.3753], ["Si", 0.5, 1.0, 0.3753], ["Si", 0.6667, 0.3333, 0.3753], ["Si", 0.8333, 0.6667, 0.3753], ["Si", 0.8333, 0.1667, 0.3753], ["C", 0.1667, 0.6667, 0.3616], ["C", 0.3333, 0.0, 0.3616], ["C", 0.1667, 0.1667, 0.3616], ["C", 0.3333, 0.5, 0.3616], ["C", 0.5, 0.8333, 0.3616], ["C", 0.5, 0.3333, 0.3616], ["C", 0.6667, 0.6667, 0.3616], ["C", 0.8333, 0.0, 0.3616], ["C", 0.6667, 0.1667, 0.3616], ["C", 0.8333, 0.5, 0.3616], ["C", 0.0, 0.8333, 0.3616], ["C", 0.0, 0.3333, 0.3616], ["H", 0.1667, 0.6667, 0.3385], ["H", 0.3333, 0.0, 0.3385], ["H", 0.1667, 0.1667, 0.3385], ["H", 0.3333, 0.5, 0.3385], ["H", 0.5, 0.8333, 0.3385], ["H", 0.5, 0.3333, 0.3385], ["H", 0.6667, 0.6667, 0.3385], ["H", 0.8333, 0.0, 0.3385], ["H", 0.6667, 0.1667, 0.3385], ["H", 0.8333, 0.5, 0.3385], ["H", 0.0, 0.8333, 0.3385], ["H", 0.0, 0.3333, 0.3385], ["Si", 0.0082, 0.5013, 0.9991], ["Si", 0.1692, 0.8339, 0.0075], ["Si", 0.0033, 0.0015, 0.0006], ["Si", 0.1696, 0.3257, 0.9989], ["Si", 0.3355, 0.6677, 0.998], ["Si", 0.3354, 0.1681, 0.0012], ["Si", 0.5048, 0.5017, 0.9974], ["Si", 0.6679, 0.8327, 0.999], ["Si", 0.5067, 0.0014, 0.9995], ["Si", 0.6706, 0.3358, 0.0009], ["Si", 0.8365, 0.6614, 0.0021], ["Si", 0.835, 0.1726, 0.9974], ["C", 0.1701, 0.6674, 0.0138], ["C", 0.338, 0.0008, 0.0133], ["C", 0.1688, 0.1645, 0.0154], ["C", 0.3354, 0.499, 0.0115], ["C", 0.501, 0.8329, 0.0133], ["C", 0.5024, 0.3353, 0.0132], ["C", 0.6703, 0.6662, 0.0131], ["C", 0.8353, 0.0027, 0.0117], ["C", 0.6687, 0.1673, 0.0138], ["C", 0.8405, 0.4985, 0.0146], ["C", 0.0013, 0.8334, 0.0143], ["C", 0.0054, 0.3337, 0.0123], ["Si", 0.1671, 0.6659, 0.0552], ["Si", 0.3347, 0.0005, 0.0552], ["Si", 0.1668, 0.1671, 0.0551], ["Si", 0.3341, 0.4996, 0.0533], ["Si", 0.5003, 0.833, 0.054], ["Si", 0.5001, 0.3345, 0.0541], ["Si", 0.6663, 0.6658, 0.054], ["Si", 0.8334, 0.0013, 0.0535], ["Si", 0.6675, 0.1664, 0.0542], ["Si", 0.8346, 0.4988, 0.0548], ["Si", 0.9997, 0.8335, 0.0556], ["Si", 0.0005, 0.3329, 0.0536], ["C", 0.1667, 0.5, 0.068], ["C", 0.3333, 0.8333, 0.068], ["C", 0.1667, 1.0, 0.068], ["C", 0.3333, 0.3333, 0.068], ["C", 0.5, 0.6667, 0.068], ["C", 0.5, 0.1667, 0.068], ["C", 0.6667, 0.5, 0.068], ["C", 0.8333, 0.8333, 0.068], ["C", 0.6667, 1.0, 0.068], ["C", 0.8333, 0.3333, 0.068], ["C", 0.0, 0.6667, 0.068], ["C", 0.0, 0.1667, 0.068], ["Si", 0.1667, 0.5, 0.109], ["Si", 0.3333, 0.8333, 0.109], ["Si", 0.1667, 1.0, 0.109], ["Si", 0.3333, 0.3333, 0.109], ["Si", 0.5, 0.6667, 0.109], ["Si", 0.5, 0.1667, 0.109], ["Si", 0.6667, 0.5, 0.109], ["Si", 0.8333, 0.8333, 0.109], ["Si", 0.6667, 1.0, 0.109], ["Si", 0.8333, 0.3333, 0.109], ["Si", 0.0, 0.6667, 0.109], ["Si", 0.0, 0.1667, 0.109], ["C", 0.1667, 0.6667, 0.1227], ["C", 0.3333, 0.0, 0.1227], ["C", 0.1667, 0.1667, 0.1227], ["C", 0.3333, 0.5, 0.1227], ["C", 0.5, 0.8333, 0.1227], ["C", 0.5, 0.3333, 0.1227], ["C", 0.6667, 0.6667, 0.1227], ["C", 0.8333, 0.0, 0.1227], ["C", 0.6667, 0.1667, 0.1227], ["C", 0.8333, 0.5, 0.1227], ["C", 0.0, 0.8333, 0.1227], ["C", 0.0, 0.3333, 0.1227], ["Si", 0.1667, 0.6667, 0.1636], ["Si", 0.3333, 0.0, 0.1636], ["Si", 0.1667, 0.1667, 0.1636], ["Si", 0.3333, 0.5, 0.1636], ["Si", 0.5, 0.8333, 0.1636], ["Si", 0.5, 0.3333, 0.1636], ["Si", 0.6667, 0.6667, 0.1636], ["Si", 0.8333, 0.0, 0.1636], ["Si", 0.6667, 0.1667, 0.1636], ["Si", 0.8333, 0.5, 0.1636], ["Si", 0.0, 0.8333, 0.1636], ["Si", 0.0, 0.3333, 0.1636], ["C", 1.0, 0.5, 0.1771], ["C", 0.1667, 0.8333, 0.1771], ["C", 0.0, 0.0, 0.1771], ["C", 0.1667, 0.3333, 0.1771], ["C", 0.3333, 0.6667, 0.1771], ["C", 0.3333, 0.1667, 0.1771], ["C", 0.5, 0.5, 0.1771], ["C", 0.6667, 0.8333, 0.1771], ["C", 0.5, 1.0, 0.1771], ["C", 0.6667, 0.3333, 0.1771], ["C", 0.8333, 0.6667, 0.1771], ["C", 0.8333, 0.1667, 0.1771], ["Si", 1.0, 0.5, 0.2181], ["Si", 0.1667, 0.8333, 0.2181], ["Si", 0.0, 0.0, 0.2181], ["Si", 0.1667, 0.3333, 0.2181], ["Si", 0.3333, 0.6667, 0.2181], ["Si", 0.3333, 0.1667, 0.2181], ["Si", 0.5, 0.5, 0.2181], ["Si", 0.6667, 0.8333, 0.2181], ["Si", 0.5, 1.0, 0.2181], ["Si", 0.6667, 0.3333, 0.2181], ["Si", 0.8333, 0.6667, 0.2181], ["Si", 0.8333, 0.1667, 0.2181], ["C", 0.1667, 0.6667, 0.2317], ["C", 0.3333, 0.0, 0.2317], ["C", 0.1667, 0.1667, 0.2317], ["C", 0.3333, 0.5, 0.2317], ["C", 0.5, 0.8333, 0.2317], ["C", 0.5, 0.3333, 0.2317], ["C", 0.6667, 0.6667, 0.2317], ["C", 0.8333, 0.0, 0.2317], ["C", 0.6667, 0.1667, 0.2317], ["C", 0.8333, 0.5, 0.2317], ["C", 0.0, 0.8333, 0.2317], ["C", 0.0, 0.3333, 0.2317], ["H", 0.1667, 0.6667, 0.2549], ["H", 0.3333, 0.0, 0.2549], ["H", 0.1667, 0.1667, 0.2549], ["H", 0.3333, 0.5, 0.2549], ["H", 0.5, 0.8333, 0.2549], ["H", 0.5, 0.3333, 0.2549], ["H", 0.6667, 0.6667, 0.2549], ["H", 0.8333, 0.0, 0.2549], ["H", 0.6667, 0.1667, 0.2549], ["H", 0.8333, 0.5, 0.2549], ["H", 0.0, 0.8333, 0.2549], ["H", 0.0, 0.3333, 0.2549], ["N", 0.0036, 0.8574, 0.677], ["O", 0.8343, 0.3369, 0.6773], ["O", 0.1752, 0.8979, 0.8808], ["O", 0.5251, 0.3991, 0.7203], ["O", 0.6941, 0.7141, 0.7141], ["O", 0.8649, 0.5218, 0.8204], ["O", 0.2123, 0.2915, 0.8739], ["O", 0.8307, 0.1988, 0.9628], ["O", 0.9999, 0.7646, 0.9226], ["Si", 0.5497, 0.5336, 0.9265], ["Al", 0.1498, 0.4101, 0.8825], ["O", 0.0035, 0.9888, 0.6268], ["Si", 0.8703, 0.4445, 0.8848], ["O", 0.2449, 0.5454, 0.8577], ["N", 0.3371, 0.3619, 0.674], ["Al", 0.8951, 0.6673, 0.8407], ["O", 0.3173, 0.1576, 0.9662], ["Si", 0.5593, 0.5376, 0.8228], ["Si", 0.4732, 0.5244, 0.6626], ["O", 0.5125, 0.0095, 0.9644], ["N", 0.7069, 0.9723, 0.6823], ["O", 0.4551, 0.8853, 0.7789], ["Al", 0.8333, 0.8337, 0.7403], ["Si", 0.5914, 0.9161, 0.7575], ["Si", 0.8133, 0.2345, 0.7578], ["O", 0.8938, 0.1792, 0.7815], ["N", 0.9809, 0.4796, 0.6294], ["O", 0.6256, 0.4866, 0.796], ["O", 0.1773, 0.1027, 0.9179], ["Si", 0.0686, 0.973, 0.7071], ["O", 0.4596, 0.6097, 0.8169], ["Si", 0.3676, 0.6665, 0.838], ["N", 0.3954, 0.1743, 0.8768], ["O", 0.1552, 0.4585, 0.6711], ["Si", 0.3183, 0.2574, 0.8557], ["O", 0.7156, 0.6669, 0.8393], ["O", 0.1681, 0.2872, 0.9641], ["N", 0.0601, 0.6213, 0.6821], ["Si", 0.295, 0.8344, 0.7929], ["N", 0.6223, 0.1912, 0.9157], ["O", 0.23, 0.1018, 0.7093], ["O", 0.1585, 0.3099, 0.6279], ["Si", 0.4996, 0.1587, 0.6458], ["O", 0.5285, 0.8222, 0.7275], ["O", 0.7232, 0.6176, 0.9198], ["Si", 0.9726, 0.7025, 0.695], ["O", 0.5131, 0.5094, 0.9621], ["O", 0.4827, 0.5349, 0.6277], ["N", 0.4984, 0.6426, 0.9122], ["Si", 0.1274, 0.5728, 0.6536], ["O", 0.7741, 0.3509, 0.7736], ["Al", 0.5009, 0.7535, 0.9419], ["O", 0.0218, 0.0122, 0.789], ["O", 0.8777, 0.6384, 0.7709], ["Si", 0.0015, 0.8481, 0.6408], ["O", 0.0271, 0.0068, 0.9656], ["Si", 0.6604, 0.5326, 0.705], ["Si", 0.0261, 0.6875, 0.7517], ["Si", 0.8687, 0.0191, 0.7898], ["O", 0.4892, 0.7963, 0.857], ["O", 0.0186, 0.5492, 0.7363], ["O", 0.8601, 0.6554, 0.968], ["O", 0.0338, 0.1807, 0.6781], ["Si", 0.8355, 0.3295, 0.6434], ["O", 0.0391, 0.5174, 0.9637], ["Si", 0.0938, 0.7472, 0.8975], ["O", 0.4651, 0.3984, 0.8432], ["O", 0.1412, 0.8385, 0.6278], ["N", 0.7404, 0.8922, 0.7666], ["O", 0.1782, 0.6795, 0.9135], ["Si", 0.6778, 0.0023, 0.6468], ["O", 0.4904, 0.1887, 0.6786], ["Si", 0.1781, 0.5705, 0.9396], ["O", 0.6695, 0.8666, 0.6284], ["Si", 0.8584, 0.6252, 0.9346], ["O", 0.1615, 0.4401, 0.9203], ["O", 0.6835, 0.3532, 0.9665], ["O", 0.3726, 0.1672, 0.6278], ["O", 0.2814, 0.7251, 0.818], ["O", 0.6513, 0.8241, 0.9647], ["Al", 0.8848, 0.1295, 0.701], ["O", 0.9645, 0.6237, 0.8743], ["Al", 0.581, 0.7999, 0.8877], ["O", 0.9603, 0.3682, 0.8789], ["Al", 0.7655, 0.2933, 0.9425], ["N", 0.3261, 0.6722, 0.9612], ["O", 0.6251, 0.5345, 0.671], ["Si", 0.8171, 0.8612, 0.845], ["N", 0.8926, 0.2823, 0.7244], ["Si", 0.5084, 0.0258, 0.9291], ["O", 0.6684, 0.3143, 0.6302], ["O", 0.3445, 0.9885, 0.9229], ["Al", 0.3916, 0.2577, 0.6978], ["Si", 0.2722, 0.0469, 0.8995], ["O", 0.4882, 0.6744, 0.6771], ["O", 0.8584, 0.7009, 0.6283], ["Si", 0.6018, 0.802, 0.6984], ["Si", 0.5576, 0.2815, 0.8948], ["O", 0.7629, 0.8723, 0.8765], ["O", 0.2189, 0.1452, 0.8304], ["N", 0.8165, 0.1671, 0.6314], ["N", 0.5231, 0.0177, 0.634], ["N", 0.0082, 0.8109, 0.7288], ["Si", 0.7797, 0.488, 0.7899], ["O", 0.803, 0.9699, 0.8226], ["O", 0.5416, 0.9017, 0.9168], ["N", 0.9767, 0.8617, 0.8374], ["O", 0.8629, 0.4735, 0.9216], ["N", 0.8215, 0.5456, 0.7067], ["Si", 0.9213, 0.4459, 0.7074], ["Si", 0.1685, 0.3179, 0.6635], ["O", 0.2717, 0.6551, 0.6309], ["O", 0.7045, 0.3865, 0.8748], ["O", 0.1782, 0.7564, 0.7676], ["O", 0.6585, 0.0876, 0.7516], ["Si", 0.1162, 0.9883, 0.8157], ["Si", 0.1714, 0.1438, 0.9512], ["O", 0.9378, 0.0026, 0.72], ["O", 0.5055, 0.3748, 0.9143], ["O", 0.2346, 0.9402, 0.8056]]}, "definitions": "The barrier for holes is the channel's valence edge less the insulator's, and that for electrons is the insulator's conduction edge less the channel's. By our own rule, the glass's valence edge passes over one filled level for every 20 anions, which in oxides usually puts it 0.2 to 0.7 eV under the highest, and with nitrogen can put it further. Its conduction edge passes over up to as many empty levels that are spread over fewer than ten atoms.", "run_times": ["r²SCAN and HSE06 on the channel's crystal (8 atoms): 8 s on 16 vCPUs (Intel Xeon).", "melt, quench and vibrations of the glass with PET-MAD, 6 runs (120 atoms): 2,501 to 3,074 s each on 4 vCPUs (AMD EPYC).", "r²SCAN relaxation of the glass in the DFT code, 6 runs (120 atoms): 108 to 483 s each on 16 vCPUs (AMD EPYC, Intel Xeon).", "levels of the glass in the DFT code, once with HSE06 and twice with dielectric-dependent PBE0, 6 runs (120 atoms): 172 to 740 s each on 16 vCPUs (AMD EPYC, Intel Xeon).", "melt and quench of the insulator on the channel with PET-MAD, 10 runs (288 atoms): 874 to 2,252 s each on 16 vCPUs (AMD EPYC, Intel Xeon).", "r²SCAN relaxation of the stack in the DFT code, 10 runs (384 atoms): 168 to 975 s each on 16 vCPUs (AMD EPYC, Intel Xeon)."]}